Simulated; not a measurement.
{"formula": "Y4GeBi2", "space_group": "I-42d", "property": "magnetic moments under pressure", "method": {"name": "r²SCAN+rVV10, from cells of slightly less and more volume with the shape and atoms relaxed, at 0 K", "program": "dft", "known_error": "In our tests of r²SCAN on three strongly magnetic metals, the net moment's fall with pressure was within 12% of the measured one in two of them, but three times too small in YFe₂, and in 29 crystals whose d ln m/d ln V was 1 or more, another meta-GGA found no magnetic order in half, and typically differed by a factor of two in the rest."}, "notes": ["The values leave out spin–orbit coupling.", "The remaining notes are on the crystal's structure and ground state.", "r²SCAN+rVV10 can give a metal moments that are too large, or that the real one lacks, and can choose the wrong order."], "structure": {"cell": {"a": 9.067, "c": 9.438}, "sites": [["Y", "16e", 0.0703, 0.1934, 0.2949], ["Ge", "4a", 0, 0, 0], ["Bi", "8d", 0.3876, 0.25, 0.125]], "relaxed_in": "r²SCAN+rVV10", "starting_structure": "a guess, made by putting other elements into a structure that a learned potential had relaxed, and scaling its cell"}, "values": {"log_moment_slope_with_log_volume": 0.39, "hydrostatic_bulk_modulus_GPa": 65.3}, "ground_state": {"method": "r²SCAN+rVV10", "program": "dft", "energy_above_hull_meV_per_atom": 49, "magnetic_order": "ferromagnetic"}, "notes_on_the_results": {"notes": ["With 2% less and more volume (steps of 0.02 in ln V), and the shape and atoms relaxed, in the same magnetic order, the pressure changes by +1.36 and −1.25 GPa, which is a bulk modulus of 65.3 GPa. Each 1% of volume changes a by 0.30% and c by 0.40%.", "The integral of the spin density's size, which is 0.33 μB per atom, changes by −0.90% when squeezed and by +0.68% when stretched, so d ln m/d ln V is 0.39. The net moment changes by −0.012 and +0.009 μB per formula unit."]}, "run_times": {"this_property": ["r²SCAN+rVV10 relaxation in a fixed cell, 5 runs (14 atoms, 256 k-points, spin-polarised): from 37 s (3 steps) to 94 s (2 steps) on 16 vCPUs, summing to 5.1 min."]}}